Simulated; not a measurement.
{"formula": "CsK2LiH4", "space_group": "Cmcm", "property": "Bader charges", "method": {"name": "r²SCAN, with Bader's analysis of the density", "program": "our DFT code", "known_error": "In our tests on over 100 crystals, our DFT code's and VASP's mean charges of an element differed by 0.01 e in the median, and by about 0.3 e at most, in perchlorates, where our DFT code's match a calculation with all the electrons."}, "notes": ["A Bader charge is not an oxidation state: in a salt it's usually smaller, and in an alloy it also counts how the atoms share the space.", "Our own script averages the atoms' charges, and gives any maximum of the density on a bond between two like atoms of a non-metal or metalloid to those atoms.", "The remaining notes are on the crystal's structure and ground state.", "The gap in r²SCAN is typically 20 to 30% too narrow, by our tests."], "structure": {"cell": {"a": 3.911, "b": 13.393, "c": 13.218}, "sites": [["Cs", "4c", 0, 0.0966, 0.25], ["K", "8f", 0, 0.3649, 0.0459], ["Li", "4c", 0, 0.8171, 0.25], ["H", "4a", 0, 0, 0], ["H", "4c", 0, 0.3904, 0.25], ["H", "8f", 0, 0.2596, 0.6318]], "relaxed_in": "r²SCAN", "starting_structure": "a calculated one from the Alexandria database"}, "values": {"mean_charges_e": {"Cs": 0.76, "K": 0.78, "Li": 0.87, "H": -0.8}, "mean_basin_volumes_Å3": {"Cs": 41.3, "K": 23.5, "Li": 4.3, "H": 20.1}}, "ground_state": {"method": "r²SCAN", "program": "our DFT code", "energy_above_hull_meV_per_atom": 28, "magnetic_order": "none"}, "run_times": {"this_property": ["Our DFT code, r²SCAN single point with Bader charges (16 atoms, 180 k-points): 8 s on 16 vCPUs (Intel Xeon)."]}}